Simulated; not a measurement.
{"formula": "YbPO4", "space_group": "I4_1/amd", "property": "a calculation that gave no result", "of": "the optical frequencies, with the atoms that move in each", "method": {"name": "lattice dynamics at Γ, starting from the crystal as relaxed in HSEsol", "program": "our DFT code", "in_general": "The harmonic frequencies at the zone centre of the primitive cell are calculated in the ground state's own method and magnetic order, for a metal or an insulator. They leave out the longitudinal shift, anharmonicity and the rest of the zone, so they can't show that a crystal is stable. Against 15 or more crystals' measurements, r²SCAN's and HSE06's highest frequency was typically 2 or 3% off, more if soft. Our DFT code gives the force constants, or VASP the forces on displaced atoms, from which our own scripts take them. The scripts impose the crystal's symmetry and the acoustic sum rule, and find the modes."}, "notes": ["Its times may leave out other runs that it had begun."], "structure": {"origin_choice": 2, "cell": {"a": 6.79, "c": 5.925}, "sites": [["Yb", "4a", 0, 0.75, 0.125], ["P", "4b", 0, 0.25, 0.375], ["O", "16h", 0, 0.0741, 0.2131]], "relaxed_in": "HSEsol", "starting_structure": "a measured one from the Crystallography Open Database"}, "notes_on_the_results": {"notes": ["The electrons, or their response, did not reach self-consistency."]}, "run_times": {"this_calculation": ["Our DFT code, HSEsol DFPT Γ-point phonons with their ground state, stopped by an error, 2 runs (24 atoms, 16 k-points, spin-polarised): 13 to 24 min each on 32 vCPUs (AMD EPYC)."]}}